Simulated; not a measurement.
{"formula": "Mg2Ru5SnSi2", "space_group": "P4/mbm", "property": "electric field gradients and quadrupole couplings", "method": {"name": "r²SCAN", "program": "dft", "known_error": "In our tests on 74 crystals, none a known magnet or with a U, 83 quadrupole couplings lay typically 10% from the measured ones, but small ones can be far off, and in four salts with nearly degenerate d orbitals Fe's Mössbauer splittings were mostly 1.6 to 3 times too large."}, "notes": ["The gradients are for atoms at rest. Vzz is the tensor's principal value of largest size. A coupling is the size of eQVzz/h, for the isotope's tabulated quadrupole moment Q (Stone, IAEA, INDC(NDS)-0833, 2021). A site's number counts its element's sites in the structure's order.", "Spin–orbit coupling is left out, which can move the gradients at and beside Sn. In our tests it moved some heavy elements' by next to nothing, and Bi's in Bi₂Se₃ by over half.", "The gradients are those of the magnetic state, whose order, uneven filling of the orbitals or slight distortion can give a site a gradient or an asymmetry that the structure's symmetry forbids. Where it makes a site's atoms differ, the largest is given. An NQR line leaves out the hyperfine field of that order, which would split it.", "The remaining notes are on the crystal's structure and ground state.", "The magnetic orders were compared without spin–orbit coupling, which is strong on Ru, and can change which is lowest."], "caution": "Some of these results are doubtful; see the notes after them.", "values": {"sites": {"Mg": {"Vzz_1e21_V_per_m2": 0.74, "asymmetry": 0.94, "Vzz_axis": "at right angles to c", "isotope": "25Mg", "quadrupole_coupling_size_MHz": 3.58, "highest_NQR_line_MHz": 0.957}, "Ru1": {"Vzz_1e21_V_per_m2": 2.44, "asymmetry": 0.77, "isotope": "101Ru", "quadrupole_coupling_size_MHz": 27.1, "highest_NQR_line_MHz": 7.45}, "Ru2": {"Vzz_1e21_V_per_m2": 1.64, "asymmetry": 0.61, "isotope": "101Ru", "quadrupole_coupling_size_MHz": 18.3, "highest_NQR_line_MHz": 5.16}, "Sn": {"Vzz_1e21_V_per_m2": 9.66, "asymmetry": 0.0}, "Si": {"Vzz_1e21_V_per_m2": 0.95, "asymmetry": 0.44}}}, "structure": {"cell": {"a": 9.79, "c": 3.188}, "sites": [["Mg", "4g", 0.1708, 0.6708, 0], ["Ru", "2c", 0, 0.5, 0.5], ["Ru", "8j", 0.0748, 0.2063, 0.5], ["Sn", "2a", 0, 0, 0], ["Si", "4g", 0.3727, 0.8727, 0]], "relaxed_in": "r²SCAN", "starting_structure": "a calculated one from the Alexandria database"}, "ground_state": {"method": "r²SCAN", "program": "dft", "energy_above_hull_meV_per_atom": 75, "magnetic_order": "ferromagnetic", "kind_of_order_is_decided_in_this_method": false}, "notes_on_the_results": {"notes": ["At Ru1, Ru2, Sn and Si, a coarser mesh of k-points may change the gradient by up to a quarter, or by 0.04 × 10²¹ V/m² where it is small.", "Where the asymmetry is near 1, Vzz's sign and axis say little.", "The remaining notes are on the crystal's structure and ground state.", "The magnetic order is undecided, since the lowest states are too close to rank with confidence. DFT often gives a metal weak moments that the real one lacks, so this one's may not be real."]}, "run_times": {"this_property": ["r²SCAN single point with electric field gradients, 2 runs (20 atoms, spin-polarised): 44 s (288 k-points) and 54 s (600 k-points) on 16 vCPUs (Intel Xeon)."]}}